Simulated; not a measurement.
{"fragment": "CHCHC", "formula": "C3H2", "face": "PtSi(011)", "about": "Part of a network of reactions for the thermal atomic layer deposition of PtSi on itself. The slab was cut from the crystal at rev-vdW-DF2's lattice (a = 5.657, b = 3.626, c = 5.967 Å), and is 8.2 Å thick, with its lowest 50% of atoms held and Si outermost. In rev-vdW-DF2 it had the lowest surface energy of 37 endings of 9 low-index faces that aren't polar, each in its smallest cell, at chemical potentials midway between those of the film's equilibria with its two neighbouring solids. In rev-vdW-DF2's tests of this slab with Cl, CO and an adatom, a finer k-mesh than the energies' moved an energy of adsorption by up to 0.02 eV (1.4%), and more held layers by 0.11 eV (9.7%), where the percentages are of those energies' mean size.", "method": "Plane-wave PAW DFT. rev-vdW-DF2 made the structures and vibrations, from starts that learned potentials proposed, and r²SCAN+rVV10, optB88-vdW and RPBE are single points on those structures. optB88-vdW is close kin to rev-vdW-DF2, so their agreement shows little, and RPBE has no dispersion, so it binds large fragments too weakly. A star marks what is adsorbed. Each fragment is alone in its cell on a clean face, where a film that grows is crowded and rough. Energies are electronic, with no zero-point energy unless they say so. The slab is Pt48Si48, with its lowest 48 atoms held, in a cell of 1.58 nm² by 25 Å, with a dipole correction. Its k-mesh is 2×2 shifted for structures and 2×2 shifted for energies, which are extrapolated from a Gaussian smearing of 0.2 eV. Each energy had a search for lower electronic states. rev-vdW-DF2's also tested for a magnet, and the other methods have spin only where it found one. Free molecules and solids were relaxed in rev-vdW-DF2 too, in cells and meshes of their own, and each method has one cutoff for them and the slab. Atoms count as bonded within 1.22 times the sum of their covalent radii plus 0.1 Å, and hollows of different stacking aren't told apart. Wavenumbers are with the slab held still, so by the reduced mass the stretch of a bond to one of its atoms is too low, by up to about half where that atom is much the lighter.", "search": "The learned potential PET-MAD relaxed 112 starts, which were made by docking it at random sites. It then tried 64 changes to the lowest. Another learned potential relaxed 144 more starts. DFT relaxed 3 of the proposed structures.", "known_errors": ["Against 9 binding energies of H, O and small molecules on Ru, Rh and Ir, derived from measurements, the mean absolute error was 0.33 eV (29% of the mean size) in rev-vdW-DF2, 0.49 (43%) in r²SCAN+rVV10, 0.33 (29%) in optB88-vdW and 0.29 (25%) in RPBE. In rev-vdW-DF2, all of them were too strong. RPBE's error is mostly that of NH₃ and two alkanes, which it binds too weakly or not at all. In rev-vdW-DF2, 7 differences between them of over 0.2 eV (0.61 on average) were 25% off, and 100% had the right sign. So rev-vdW-DF2 missed our pass mark (0.2 eV and 25%, with differences under 50% off and 85% right in sign). Trends between faces are barely tested. No measured case had a halogen, a precursor or a large ligand, or was on Mo or a compound.", "A random 75 early fragments were searched again, about three times as hard and from another seed. In rev-vdW-DF2 that found a state over 0.1 eV lower (3% of a mean formation energy) in 6 of them, by at most 0.8 eV. The larger ones among them had had about 50 to 65 starts on PET-MAD, where later ones have 112."], "first_starts_that_became_something_else_on_PET-MAD": {"cyclo[CCHCH]*": 22}, "formation_energy_eV": {"reaction": "3 CH4(g) → CHCHC* + 5 H2(g)", "rev-vdW-DF2": 4.82, "r²SCAN+rVV10": 5.26, "optB88-vdW": 4.8, "RPBE": 5.69, "range": "0.89 eV, 17% of their mean size (0.46 eV without RPBE)", "signs": "agree"}, "in_rev-vdW-DF2": {"bonded": "C to 2 Pt and 1 Si; C to 1 Si", "bonds_to_the_slab_Å": {"C1–Si(s)": [1.89], "C1–Pt(s)": [2.14, 2.21], "C4–Si(s)": [1.87]}, "own_bonds_Å": {"C1–C2": 1.45, "C2–H3": 1.1, "C2–C4": 1.38, "C4–H5": 1.09}, "bader_charge_e": -1.53, "bader_charges_e": {"C1": -0.89, "C2": 0.0, "H3": 0.05, "C4": -0.74, "H5": 0.04}, "work_function_eV": {"clean": 5.07, "with_it": 4.81}, "d_band_centre_of_the_bonded_atoms_when_clean_eV": -3.4, "largest_move_of_a_slab_atom_Å": 0.41, "poses_and_their_eV_above_it_on_the_structures_mesh": [["C to 2 Pt and 1 Si; C to 1 Si", 0.0], ["C to 1 Pt and 1 Si; C to 1 Si", 0.01], ["C to 1 Pt and 1 Si; C to 1 Si", 0.11]], "structure_Å": "C1 0.00 0.00 0.48; C2 -0.22 -0.91 1.60; H3 0.25 -0.65 2.55; C4 -1.12 -1.95 1.56; H5 -1.33 -2.50 2.48; Pt(s) -0.30 -1.05 -1.36; Pt(s) 1.27 1.27 -0.80; Si(s) -1.35 1.29 0.19; Si(s) -2.07 -2.20 -0.03"}, "run_times": ["a search for a fragment's poses with the learned potential PET-MAD (101 atoms): 607 s on 16 vCPUs (AMD EPYC).", "relaxations with a learned potential, and not DFT (101 atoms): 15 s on one shared H100.", "rev-vdW-DF2 relaxation of a slab, 4 runs (96 to 101 atoms): 43 to 166 s each on 16 vCPUs (AMD EPYC, Intel Xeon).", "rev-vdW-DF2 single point on a slab, with a search for lower electronic states, 4 runs (96 to 101 atoms): 25 to 701 s each on 16 vCPUs (AMD EPYC, Intel Xeon).", "r²SCAN+rVV10 single point on a slab, with a search for lower electronic states, 2 runs (96 to 101 atoms): 137 to 181 s each on 16 vCPUs (AMD EPYC).", "optB88-vdW single point on a slab, with a search for lower electronic states, 2 runs (96 to 101 atoms): 42 to 49 s each on 16 vCPUs (AMD EPYC).", "RPBE single point on a slab, with a search for lower electronic states, 2 runs (96 to 101 atoms): 25 to 46 s each on 16 vCPUs (AMD EPYC, Intel Xeon).", "rev-vdW-DF2 force constants of an adsorbate by finite differences in the DFT code (101 atoms): 624 s on 16 vCPUs (AMD EPYC)."]}